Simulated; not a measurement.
{"formula": "ZrTi3Sb4", "space_group": "R3", "property": "relaxed structure and formation energy", "method": {"name": "r²SCAN", "program": "dft", "known_error": "On compounds other than oxides and halides in our tests, it missed measured formation enthalpies by 0.06 eV per atom and volumes by 1.6% on average. Its competing phases and elements may have used any of our builds. Put on one zero, their energies agreed within 0.13 meV per atom in nine of ten, but about one magnetic run in fifty ended in another state."}, "notes": ["A learned potential took the relaxation's first steps, and DFT finished it. No distortion of lower symmetry was looked for, except any that an order of spins or orbitals brings, so the crystal may be unstable against one.", "The values with spin–orbit coupling rest on a further run, with no atom moved. All the others leave it out.", "The hull is built from a list of measured and predicted phases of these elements, in the same method. Most of those were relaxed by a learned potential and then loosely by DFT, which in a few left the potential's cell as it was.", "In our tests the cohesive energies of 22 transition metals missed by 0.4 eV per atom on average, and a compound carries its elements' errors in proportion.", "The states at the Fermi level are averaged over about 0.1 eV.", "A label such as Sb1 counts that element's sites, in the structure's order.", "The formation energy is relative to ω-Zr (lower in r²SCAN than its usual form), ω-Ti (lower in r²SCAN than its usual form) and rhombohedral Sb.", "Our list of phases has no other structure of this formula, so none was compared."], "values": {"formation_energy_eV_per_atom": -0.581, "energy_above_hull_meV_per_atom": 50, "cohesive_energy_eV_per_atom": 4.32, "band_gap_eV": 0.0, "states_at_fermi_level_per_eV_per_atom": 0.51, "unenhanced_sommerfeld_coefficient_mJ_per_K2_per_mol_of_atoms": 1.21, "density_g_per_cm3": 7.31, "volume_Å3_per_atom": 20.5, "magnetic_order": "none", "formation_energy_with_spin_orbit_eV_per_atom": -0.579, "band_gap_with_spin_orbit_eV": 0.0, "states_at_fermi_level_with_spin_orbit_per_eV_per_atom": 0.51, "dimensions_of_bonding": 3, "is_polar": true, "nearest_neighbours_Å": {"Ti–Sb": 2.81, "Zr–Sb": 2.88}, "neighbours": {"Zr": "7 Sb (3 at 2.88, 1 at 2.89 and 3 at 3.04 Å) and 6 Ti (3 at 3.35 and 3 at 3.36 Å)", "Ti": "7 Sb at 2.81 to 3.05 Å, 2 Zr at 3.35 and 3.36 Å and 4 Ti (2 at 3.36 and 2 at 3.37 Å)", "Sb1": "6 Ti (3 at 2.84 and 3 at 3.05 Å), 1 Zr at 2.89 Å and 6 Sb (3 at 3.35 and 3 at 3.45 Å)", "Sb2": "5 Ti at 2.81 to 3.04 Å, 2 Zr at 2.88 and 3.04 Å and 6 Sb at 3.35 to 3.45 Å"}, "lowest_mixture_of_other_formulas": [{"formula": "ZrTi6Sb6", "space_group": "P6/mmm", "share_of_atoms": 0.722, "formation_energy_eV_per_atom": -0.629, "structure_is_by_analogy": true}, {"formula": "Zr5Sb9", "space_group": "P4/n", "share_of_atoms": 0.194, "formation_energy_eV_per_atom": -0.663, "structure_is_by_analogy": true}, {"formula": "TiSb", "space_group": "P6_3/mmc", "share_of_atoms": 0.083, "formation_energy_eV_per_atom": -0.567, "structure_is_from": "the Materials Project"}], "energy_above_that_mixture_meV_per_atom": 50}, "structure": {"cell": {"a": 7.731, "c": 9.506}, "sites": [["Zr", "3a", 0, 0, 0], ["Ti", "9b", 0.0214, 0.7604, 0.4774], ["Sb", "3a", 0, 0, 0.6955], ["Sb", "9b", 0.1041, 0.3978, 0.9127]], "relaxed_in": "r²SCAN", "before_relaxation": {"source": "a calculated one from the Open Quantum Materials Database", "space_group": "R3", "cell": {"a": 7.734, "c": 9.538}, "sites": [["Zr", "3a", 0, 0, 0], ["Ti", "9b", 0.0218, 0.7612, 0.477], ["Sb", "3a", 0, 0, 0.696], ["Sb", "9b", 0.1037, 0.3983, 0.9126]]}}, "notes_on_the_results": {"notes": ["The relaxed crystal is itself among the listed phases, one from OQMD.", "No lower state came from starting with parallel or opposed spins."]}, "run_times": {"relaxation_and_ground_state": ["The learned potential PET-MAD, first guess at the structure, which DFT may not use (8 atoms): 13 s on 4 vCPUs (Intel Xeon).", "r²SCAN single point, 7 runs (8 atoms): from 13 s (256 k-points, light settings) to 28 s (648 k-points) on 4 vCPUs (AMD EPYC), summing to 2.3 min.", "r²SCAN single point, 5 runs (spin-polarised, light settings): from 17 s (16 atoms, 5×5×5 k-mesh) to 42 s (16 atoms, 128 k-points) on 16 vCPUs (AMD EPYC), summing to 2.5 min.", "r²SCAN relaxation (8 atoms, 250 k-points, 6 steps): 12 s on 16 vCPUs (AMD EPYC).", "r²SCAN single point with band energies (8 atoms, 250 k-points, bands at 246 k-points): 15 s on 16 vCPUs (AMD EPYC).", "r²SCAN single point with density of states (8 atoms, 108 k-points, 864-point k-mesh for the density of states): 11 s on 16 vCPUs (AMD EPYC).", "r²SCAN+SOC single point with density of states (8 atoms, 108 k-points, 864-point k-mesh for the density of states): 31 s on 16 vCPUs (AMD EPYC).", "Together these used 68 vCPU-minutes."]}}